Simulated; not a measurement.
{"formula": "Cu4O3", "space_group": "I4_1/amd", "property": "relaxed structure and ground state", "method": {"name": "r²SCANh", "program": "dft", "in_general": "The crystal is relaxed with density functional theory in a plane-wave PAW code, using r²SCANh, a hybrid of r²SCAN with a tenth of exact exchange, with spin. DFT starts from a learned potential's guess (PET-MAD or PET-OMat) where that lies near the starting structure, and from the starting structure too where the guess goes far. A few collinear magnetic orders are tried wherever a moment survives, and the relaxation keeps the starting symmetry unless such an order lowers it. All this is at 0 K, for perfectly ordered crystals, without zero-point energy, spin–orbit coupling, a Hubbard U or long-range dispersion forces. Here r²SCAN relaxes each crystal first and searches its magnetic orders. r²SCANh then relaxes it again on a coarser k-mesh, and its energy is corrected to the usual mesh by the change that r²SCAN shows between the two. That leaves an error of about 2 meV per atom in an insulator, and up to 20 in a metal. Where both functionals give a crystal no moments and a gap of over 0.15 eV, and r²SCAN shows that the coarser mesh displaces its structure, that is corrected in the same way."}, "values": {"volume_Å3_per_atom": 11.78, "density_g_per_cm3": 6.08, "formation_energy_eV_per_atom": -0.697, "band_gap_eV": 1.85, "least_direct_gap_eV": 1.85, "magnetic_order": "antiferromagnetic", "net_spin_moment_μB_per_formula_unit": 0.0, "largest_atomic_spin_moment_μB": 0.67}, "structure": {"origin_choice": 2, "cell": {"a": 5.787, "c": 9.849}, "sites": [["Cu", "8c", 0, 0, 0], ["Cu", "8d", 0, 0, 0.5], ["O", "4a", 0, 0.75, 0.125], ["O", "8e", 0, 0.25, 0.1358]], "relaxed_in": "r²SCANh", "starting_structure": "a measured one from the Crystallography Open Database", "before_relaxation": {"space_group": "I4_1/amd", "origin_choice": 2, "cell": {"a": 5.837, "c": 9.932}, "sites": [["Cu", "8c", 0, 0, 0], ["Cu", "8d", 0, 0, 0.5], ["O", "4a", 0, 0.75, 0.125], ["O", "8e", 0, 0.25, 0.1327]]}}, "measured": ["Measured at an unlisted temperature: a = 5.837 Å and c = 9.932 Å (O’Keeffe and Bovin, American Mineralogist 63, 180, 1978; COD 9000603). The relaxed volume is 2.5% smaller. In the measured cell, the relaxed fractional coordinates put every atom within 0.04 Å of its measured place."], "notes_on_the_results": {"notes": ["Relaxed Cu₄O₃: space group I4_1/amd, 14 atoms in the primitive cell, 11.78 Å³ per atom, 6.08 g/cm³", "Neighbours: Cu1 has 4 O (2 at 1.90 and 2 at 1.97 Å) and 4 Cu at 2.89 Å [CuO₄ square, angles 83 to 97°]. Cu2 has 2 O at 1.83 Å (180° apart) and 4 Cu at 2.89 Å. O1 has 4 Cu at 1.90 Å. O2 has 4 Cu (2 at 1.83 and 2 at 1.97 Å).", "Formation energy: −0.697 eV per atom, from fcc Cu (space group Fm-3m) and O₂ molecules.", "Magnetism: antiferromagnetic, with no net moment. Spins are opposed in half of the Cu1–Cu1 pairs at 2.89 Å and in 3/4 at 3.20 Å. The moments within atomic spheres, whose radii are about 0.4 of each atom's shortest bond and so grow with it, are Cu1 ±0.67; O2 ±0.15 and 0.00 μB. r²SCAN searched the magnetic orders from nine collinear starts, and its best with opposed spins was then relaxed in r²SCANh, as were parallel spins. In r²SCANh it lies 10.2 meV per magnetic atom below them. In r²SCAN itself, the best order with opposed spins lies 30 meV per magnetic atom below parallel spins. The parallel state has little or no gap there.", "This order strains the crystal by up to 0.3% and shifts atoms by up to 0.01 Å, which is averaged out in the structure above.", "r²SCAN had relaxed the crystal to 11.83 Å³ per atom.", "Band gap (r²SCANh): 1.85 eV, direct. That is in the zone of the magnetic cell, which is twice as large as the crystal's primitive cell and folds its bands. On this structure r²SCAN's gap is 0.61 eV, and its least direct gap is 0.73 eV."]}, "run_times": {"this_calculation": ["r²SCAN single point, 12 runs: from 10 s (14 atoms, 200 k-points, spin-polarised, light settings) to 2.3 min (28 atoms, 100 k-points, spin-polarised, light settings) on 4 vCPUs, summing to 7.8 min.", "r²SCAN single point, 7 runs (spin-polarised): from 12 s (14 atoms, 200 k-points, light settings) to 48 s (28 atoms, 128 k-points) on 16 vCPUs, summing to 2.5 min.", "r²SCAN relaxation, 2 runs (spin-polarised): 11 s (14 atoms, 245 k-points, 6 steps) and 20 s (28 atoms, 60 k-points, 4 steps) on 16 vCPUs (AMD EPYC).", "r²SCANh single point (28 atoms, 32 k-points, spin-polarised): 94 s on 32 vCPUs (Intel Xeon).", "r²SCANh single point, 2 runs (spin-polarised): 41 s (14 atoms, 4×4×4 k-mesh) and 95 s (28 atoms, 32 k-points) on 16 vCPUs.", "PBEsol+U single point, 4 runs (spin-polarised): from 5 s (14 atoms, 16 k-points) to 16 s (28 atoms, 8 k-points) on 4 vCPUs, summing to 36 s.", "PBEsol+U search for the lowest filling of the orbitals, 2 runs (spin-polarised, light settings): 28 s (28 atoms, 8 k-points) and 45 s (14 atoms, 16 k-points) on 4 vCPUs (AMD EPYC).", "r²SCANh single point (28 atoms, 32 k-points, spin-polarised): 5.1 min on 32 vCPUs (Intel Xeon).", "r²SCANh single point (14 atoms, 4×4×4 k-mesh, spin-polarised): 77 s on 16 vCPUs (AMD EPYC).", "r²SCANh relaxation (28 atoms, 32 k-points, spin-polarised, 4 steps): 4.1 min on 32 vCPUs (Intel Xeon).", "r²SCANh relaxation (14 atoms, 4×4×4 k-mesh, spin-polarised, 5 steps): 1.9 min on 16 vCPUs (Intel Xeon).", "r²SCAN single point with band energies, 3 runs (28 atoms, 128 k-points, spin-polarised): from 36 s (bands at 7 k-points) to 98 s (bands at 102 k-points) on 16 vCPUs, summing to 2.9 min.", "r²SCANh single point with band energies (28 atoms, 32 k-points, bands at 2 k-points, spin-polarised): 2.5 min on 32 vCPUs (AMD EPYC).", "Together these used 11 vCPU-hours."]}}